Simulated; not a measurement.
{"formula": "AgZnGaTe3", "space_group": "Cm", "property": "point defect", "of": {"defect": "Ag vacancy"}, "method": {"name": "DD-RSH-CAM supercell at one k-point, with the atoms held where r²SCAN+rVV10 left them after a search in PBEsol, and corrected for its size", "program": "VASP 6.6.1, with our DFT code for the band gap and the permittivities, and pydefect 0.10.1 for the correction", "known_error": "This sort of defect wasn't checked systematically, but donors' levels deeper than 0.1 eV were 0.4 eV from measured ones on average, and anion vacancies' 0.2 eV."}, "notes": ["Those differ slightly, which adds to the error of any difference between the runs, and can by itself fail a check.", "A shallow level's depth isn't the hybrid's own, since the model takes its mass and permittivity from the study in r²SCAN.", "The remaining notes are on the crystal's structure and ground state.", "r²SCAN+rVV10 puts Cu's and Ag's filled d levels too high, so such a compound's gap is typically 0.6 to 1.1 eV too narrow, and can close.", "With spin–orbit coupling a gap in r²SCAN+rVV10 is usually too narrow, so it needn't be nearer the real one than the gap without."], "caution": "Some of these results are doubtful; see the notes after them.", "structure": {"cell": {"a": 14.475, "b": 4.325, "c": 6.264, "beta": 115.54}, "sites": [["Ag", "2a", 0, 0, 0], ["Zn", "2a", 0.3327, 0, 0.3272], ["Ga", "2a", 0.6645, 0, 0.6748], ["Te", "2a", 0.1719, 0, 0.4286], ["Te", "2a", 0.4971, 0, 0.7254], ["Te", "2a", 0.8269, 0, 0.0819]], "relaxed_in": "r²SCAN+rVV10", "starting_structure": "a calculated one, made by putting other elements into a structure from the Materials Project or the Crystallography Open Database and relaxing it with the learned potential PET-OMat"}, "values": {"host_band_gap_eV": 1.25, "stable_charges": [0, -1], "transition_levels": [{"charges": "0/-1", "above_valence_band_eV": 0.03, "below_conduction_band_eV": 1.21, "kind": "shallow acceptor"}]}, "ground_state": {"method": "r²SCAN+rVV10", "program": "our DFT code", "energy_above_hull_meV_per_atom": 17, "magnetic_order": "none"}, "notes_on_the_results": {"notes": ["Charges from +1 to −1 were calculated, in a supercell of 48 atoms whose images lie 10.7 Å apart. There, at one mean-value k-point, away from Γ, VASP relaxed six defect structures with PBEsol, and then, with r²SCAN+rVV10, the best at each charge that the defect held. A relaxation stops, often at its first step in the second functional, once it is predicted to gain under 4 meV more in the first or 8 meV in the second, and that gain is counted. One that runs out of steps may have up to 50 meV left. The size correction (after Kumagai and Oba) uses a static permittivity of 10.5 to 11.2 by axis, from our DFT code's perturbation theory with r²SCAN. That functional gives this crystal a direct gap of only 0.53 eV, so the permittivity is a rough one, from a coarse k-mesh that avoids the points of high symmetry.", "VASP then ran DD-RSH-CAM on two of the defect's structures and on the perfect cell, with the atoms held. Those are the states that were stable in r²SCAN or might become so, and the hybrid hasn't tested any other charge. The valence-band top is the perfect cell's highest level, moved by r²SCAN's step from its k-point to the true top, and the gap of 1.2 eV is DD-RSH-CAM's by our DFT code. These values leave out spin–orbit coupling, which narrows the ground state's gap by 0.11 eV. DD-RSH-CAM's share of exact exchange falls from 100% at short range to 11% at long range, which is the inverse of the crystal's electronic permittivity, and is half way between at 0.4 Å.", "As the Fermi level rises through the gap, the defect's charge goes from 0 to −1. (0/−1) is shallow: no deeper state of its hole was found, and a hydrogen-like model with a calculated band mass of 0.29 free-electron masses binds it by roughly 0.033 eV. No positive state was found to be stable in the gap.", "Counting from the valence-band top, the study from r²SCAN+rVV10's energies, in HSE06's gap of 1.0 eV, has (0/−1) shallow, about 0.033 eV from the valence-band top by a hydrogen-like model.", "At a charge of −1, its 4 nearest Te (at first 2.76 Å away) move about 0.2 Å inwards."]}, "run_times": {"this_property": ["Our DFT code, r²SCAN DFPT permittivity and Born charges with their ground state (6 atoms, 192 k-points, further k-points of its own for the field's response): 87 s on 16 vCPUs (Intel Xeon).", "Our DFT code, RPA@r²SCAN dielectric matrix at one q-point with its ground state (6 atoms, 4 k-points, 738 empty bands, 150 eV screening cutoff): 9 s on 16 vCPUs (AMD EPYC).", "Our DFT code, DD-RSH-CAM single point (6 atoms, 100 k-points): 1.8 min on 16 vCPUs (AMD EPYC).", "Our DFT code, DD-RSH-CAM's screened stand-in single point with band energies (6 atoms, 100 k-points, bands at 3 k-points): 2.4 min on 16 vCPUs (AMD EPYC).", "Our DFT code, r²SCAN single point, 2 runs (6 atoms): 7 s (48 k-points) and 25 s (192 k-points) on 4 vCPUs (Intel Xeon).", "Our DFT code, r²SCAN single point with band energies, 3 runs (6 atoms, 135 k-points): from 12 s (bands at 4 k-points) to 43 s (bands at 204 k-points) on 4 vCPUs (Intel Xeon 6975P-C), summing to 71 s.", "Our DFT code, HSE06 single point with band energies (6 atoms, 100 k-points, bands at 3 k-points): 87 s on 16 vCPUs (AMD EPYC).", "Our DFT code, HSE06 single point (6 atoms, 100 k-points): 37 s on 16 vCPUs (AMD EPYC 9R45).", "Our DFT code, r²SCAN DFPT permittivity and Born charges with their ground state (6 atoms, 48 k-points): 2.8 min on 4 vCPUs (AMD EPYC 9R45).", "Our DFT code, r²SCAN DFPT Γ-point phonons with their ground state (6 atoms, 48 k-points): 9.1 min on 4 vCPUs (AMD EPYC 9R45).", "pydefect, finite-size charge corrections, 7 runs: 2 s each on 4 vCPUs, summing to 14 s.", "Its runs, timed or not, include those on the perfect crystal, and the semilocal search for the defect's structures."]}}